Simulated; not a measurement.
{"formula": "C16H6N4O4", "space_group": "P2_1", "property": "orbital make-up of the electronic states", "method": {"name": "r²SCAN+rVV10, with Löwdin's projections of the states", "program": "our DFT code", "known_error": "In our tests on 61 crystals, our DFT code and VASP agreed within 0.05 eV on a centre and 1 point on a share nine times in ten, but another choice of orbitals often changes a share by 10 to 60% of itself, and typically moves a centre by 0.1 eV, or by 0.3 for an early metal's d and 0.7 for a metal's p."}, "notes": ["Our DFT code projects the states on free atoms' orbitals, made orthogonal by Löwdin's method, and our own script averages over energy, so counts and shares are approximate.", "A shell's centre is the mean energy of the middle 80% of its filled states, over all its element's atoms, and its marks are the means around their 10% and 90% points. Its count includes its share of the bonds, so a formally empty shell has one too.", "What a shell has below the lowest energy that is counted, as in the 2s bands of N, O and F, is left out, so its count can be short.", "Energies are from the valence-band top, and states are counted down to −12 eV. A shell may have gaps between its marks, so its centre is a mean and needn't be a level. Weight in a distant band can pull a mark far out, and the centre too.", "The shares of the highest filled and the lowest empty state are means over any states that are degenerate with them. Those within 0.3 eV can differ, since a flatter band nearby can outweigh that state.", "The rest of the states lies in shells that aren't named, such as most elements' outer s, or in no orbital, as between the atoms."], "caution": "The crystal's structure or ground state is in some doubt; see the notes after the results.", "values": {"filled_shells": {"C 2p": {"electrons_per_atom": 2.6, "centre_eV": -5.0, "lower_mark_eV": -9.3, "upper_mark_eV": -1.5}, "H 1s": {"electrons_per_atom": 0.7, "centre_eV": -5.88, "lower_mark_eV": -9.7, "upper_mark_eV": -3.5}, "O 2p": {"electrons_per_atom": 4.3, "centre_eV": -3.53, "lower_mark_eV": -8.3, "upper_mark_eV": -1.3}, "N 2p": {"electrons_per_atom": 2.6, "centre_eV": -4.71, "lower_mark_eV": -8.2, "upper_mark_eV": -2.4}}, "shares_within_0.3_eV_of_the_valence_band_top_percent": {"C 2p": 84, "N 2p": 11, "O 2p": 4, "the rest": 1}, "shares_within_0.3_eV_of_the_conduction_band_bottom_percent": {"C 2p": 70, "N 2p": 15, "O 2p": 13, "the rest": 2}, "shares_of_the_highest_filled_state_percent": {"C 2p": 87, "N 2p": 9, "O 2p": 4, "the rest": 1}, "shares_of_the_lowest_empty_state_percent": {"C 2p": 72, "N 2p": 14, "O 2p": 12, "the rest": 2}}, "structure": {"cell": {"a": 3.67, "b": 8.433, "c": 20.164, "beta": 91.74}, "sites": [["C", "2a", 0.0025, 0, 0.1672], ["C", "2a", 0.017, 0.8674, 0.2103], ["C", "2a", 0.033, 0.9763, 0.5976], ["C", "2a", 0.0578, 0.5973, 0.2957], ["C", "2a", 0.0836, 0.2449, 0.6806], ["C", "2a", 0.0778, 0.4645, 0.3386], ["C", "2a", 0.1001, 0.3769, 0.7237], ["C", "2a", 0.1273, 0.9821, 0.1044], ["C", "2a", 0.1711, 0.1221, 0.5754], ["C", "2a", 0.156, 0.7192, 0.1865], ["C", "2a", 0.1741, 0.5882, 0.2298], ["C", "2a", 0.2024, 0.2541, 0.6145], ["C", "2a", 0.2457, 0.521, 0.6997], ["C", "2a", 0.2638, 0.838, 0.0798], ["C", "2a", 0.2745, 0.7086, 0.1204], ["C", "2a", 0.3243, 0.4433, 0.2076], ["H", "2a", 0.0224, 0.8757, 0.5646], ["H", "2a", 0.1037, 0.6133, 0.8169], ["H", "2a", 0.1842, 0.353, 0.3209], ["H", "2a", 0.3096, 0.3635, 0.5948], ["H", "2a", 0.3543, 0.8314, 0.0295], ["H", "2a", 0.3745, 0.5963, 0.102], ["O", "2a", 0.0422, 0.738, 0.9239], ["O", "2a", 0.1588, 0.0337, 0.4673], ["O", "2a", 0.2942, 0.1071, 0.0086], ["O", "2a", 0.4837, 0.2419, 0.4914], ["N", "2a", 0.1248, 0.1198, 0.0599], ["N", "2a", 0.2803, 0.1331, 0.5062], ["N", "2a", 0.3755, 0.6352, 0.679], ["N", "2a", 0.4556, 0.3257, 0.1911]], "relaxed_in": "r²SCAN+rVV10", "starting_structure": "a measured one from the Crystallography Open Database"}, "ground_state": {"method": "r²SCAN+rVV10", "program": "our DFT code", "energy_above_hull_meV_per_atom": 483, "magnetic_order": "none"}, "notes_on_the_results": {"notes": ["The remaining notes are on the crystal's structure and ground state.", "In our tests on crystals of molecules, so narrow a gap in r²SCAN+rVV10 was typically 25 to 40% narrower than HSE06's, which may itself be too narrow."]}, "run_times": {"this_property": ["Our DFT code, r²SCAN+rVV10 single point with density of states (60 atoms, 63 k-points, 315-point k-mesh for the density of states): 4.1 min on 16 vCPUs (Intel Xeon)."]}}